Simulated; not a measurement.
{"material": "amorphous SiO₂/largely crystalline HfO₂ with an oxide layer of 50% Dy and 50% Gd, at 3.6×10¹⁴ cations/cm²", "family": "thinner and thicker dipole layers between amorphous silica and largely crystalline hafnia", "design": {"dopant": "Dy", "codopant": "Gd", "share": 50, "cations": 4}, "added_cations_1e14_per_cm2": {"Dy": 1.81, "Gd": 1.81}, "method": "Learned potentials made this structure. NEP89 quenched the two films, and PET-MAD relaxed them, and then, with every mass set to 25 u, melted the middle of the stack at 5000 K, held it at 3200 K for 4.5 ps, cooled it to 1400 K in 9 ps and then to 100 K, and relaxed it. r²SCAN in VASP at 420 eV (PAW, Γ point, dipole correction) then relaxed it for up to 12 steps, towards 0.12 eV/Å. Atoms tagged 0 stayed where the potentials put them, and those tagged 2 moved as one body. A threshold shift is the vacuum step of a blank, which is the same stack with a layer of HfO₂, less this stack's. The learned potential is poor for open 4f shells, so it melted Y in place of Dy, and only the DFT relaxation tells the two apart. There Dy is trivalent, with its 4f electrons held in the core, so their levels are left out of the gap. The learned potential is poor for open 4f shells, so it melted Y in place of Gd, and only the DFT relaxation tells the two apart. There Gd is trivalent, with its 4f electrons held in the core, so their levels are left out of the gap. Our DFT code has no PAW file of Eu, Gd or Yb with 4f in the core, so VASP calculated these cells. The undoped ones are our DFT code's. The blank's layer has as many cations as this one. What HSE06 adds to the blank is taken from a blank with eight. No cell was tested for whether bonds still join the silica to the hafnia.", "check_against_measurements": "At this dose the method failed its check. With La, Al and Y, mean shifts from the blank were 0.165 V off, where predicting no shift gives 0.166, though the three came out in the measured order. From the stack with no layer, which wasn't the check's zero, they were 0.05 V off. The measured values were interpolated or scaled from other doses, and the other elements and quantities are unchecked at this one. Measured with Dy alone, in other stacks: about −0.25 V from a 1 nm cap, of which an unknown share reached the interface (Van Elshocht et al., Journal of Vacuum Science and Technology B 27, 209, 2009). Measured with Gd alone, in other stacks: about −0.35 V from a cap of unknown dose, though +0.11 V without the gate's silicon overlayer (Caraveo-Frescas et al., Applied Physics Letters, 2012).", "limits": "There is no silicon channel, gate metal or fixed charge, and the layer was put at the interface by hand. The potentials have no explicit long-range electrostatics. PET-MAD's energies favour large dipoles more than r²SCAN's do, so it probably exaggerates differences between layers. The slab's free faces can set its gap. The melt's height is fixed by an assumed volume for each oxide, which the added thickness mostly repeats.", "note": "This is one small glass. Its step scatters from glass to glass by 0.6 to 1.2 V, depending on the layer, so only the mean of many is a prediction. A state's shares are of its weight inside VASP's PAW spheres, and another division would give other shares.", "caution": "Some of these results are doubtful; see the notes after them.", "zero_of_the_shifts": "The blank only adds HfO₂ to HfO₂, which should shift nothing, yet its vacuum step lies 0.21 ± 0.05 V from that of the stack with no layer, for an unknown cause. So the zero of these shifts is unsure by about that much, and those from the blank were mostly more negative than the measured ones.", "threshold_shift_of_all_cells_V": {"mean": -0.305, "standard_error": 0.072, "cells": 127, "mean_from_the_stack_with_no_layer": -0.09}, "r2SCAN": {"vacuum_step_hafnia_less_silica_eV": -0.886, "slab_gap_eV": 3.814, "highest_filled_state_shares": {"Si": 0.0, "O": 0.95, "Hf": 0.05, "Gd": 0.0, "Dy": 0.0}, "lowest_empty_state_shares": {"Si": 0.0, "O": 0.14, "Hf": 0.38, "Gd": 0.0, "Dy": 0.47}, "threshold_shift_V": -0.346, "largest_force_left_eV_per_angstrom": 0.116, "dopants": {"Dy": {"effective_coordination_number": 4.32, "oxygen_bond_angstrom": 2.205, "share_of_its_oxygens_on_Si": 0.5, "share_of_its_oxygens_on_Hf": 0.62}, "Gd": {"effective_coordination_number": 5.61, "oxygen_bond_angstrom": 2.315, "share_of_its_oxygens_on_Si": 0.33, "share_of_its_oxygens_on_Hf": 0.67}}, "Si_O_Si_bridges": 44, "oxygens_on_one_Si": 8, "O_O_bonds": 0}, "structure_from_the_learned_potentials": {"cell_angstrom": [10.5, 10.5, 28.0], "elements": "Si Si O O Si O Si O Si Si O O O O O O Si O O Si O O Si O O O O O Si O O O O Si O O Si Si O O Si O Si Si O O Si Si O O O O O O Si O O O O O O O Si O O Si O Si Si O O Si O O O Hf Hf O Hf Hf O Hf Hf O O O O O O Hf O O O O O O O O O Hf Hf O O O Hf Hf O O O Hf O O O O Hf O Hf O O Hf Hf O Hf Hf Hf Hf O O O O O Hf O Hf O O O O O Hf O O O Hf Gd O O O Dy Dy O Gd O O", "tags": "1010111100011110001000011011000000011001111000111010100111000110000100011122122211121221221112212221211211121222212111221211212111222211212111221111111111", "positions_angstrom": [[3.073, 3.326, 14.551], [3.743, 7.962, 6.304], [9.974, 4.818, 14.614], [6.683, 7.696, 8.199], [10.27, 5.114, 10.956], [1.409, 8.025, 9.527], [5.818, 8.356, 11.302], [2.686, 5.606, 9.348], [7.82, 4.75, 7.357], [2.595, 2.684, 7.633], [5.491, 1.182, 6.47], [1.031, 4.938, 12.014], [3.79, 7.439, 14.466], [4.224, 8.71, 11.466], [6.322, 9.604, 10.316], [7.615, 5.301, 8.875], [2.109, 6.927, 8.613], [10.08, 1.79, 8.469], [6.138, 6.926, 10.573], [6.416, 6.373, 9.083], [4.412, 10.348, 8.432], [3.906, 3.559, 7.952], [4.159, 0.345, 6.896], [6.358, 8.196, 12.813], [3.224, 9.472, 18.862], [9.396, 4.462, 7.193], [5.979, 4.203, 12.823], [4.466, 0.777, 10.888], [6.806, 7.455, 6.587], [1.114, 6.364, 7.481], [6.284, 1.548, 8.966], [2.072, 2.208, 9.069], [2.573, 7.153, 5.451], [4.028, 4.717, 9.073], [5.128, 5.672, 8.42], [10.424, 3.811, 10.007], [10.294, 8.029, 9.653], [6.64, 1.864, 7.401], [7.368, 5.939, 6.331], [3.745, 5.737, 12.548], [0.452, 10.355, 11.551], [3.752, 0.124, 13.365], [0.152, 5.439, 13.338], [9.496, 8.738, 6.659], [3.752, 9.564, 6.004], [1.523, 3.654, 6.96], [3.624, 10.189, 11.781], [0.516, 2.315, 9.654], [4.454, 4.148, 10.55], [0.493, 5.216, 5.264], [9.25, 5.346, 12.28], [6.892, 3.44, 7.124], [1.694, 2.484, 14.925], [9.544, 8.254, 8.22], [1.056, 6.641, 5.889], [10.014, 6.487, 10.126], [10.061, 9.236, 10.723], [0.26, 1.354, 10.921], [3.296, 7.754, 7.868], [2.926, 1.389, 6.742], [8.011, 1.134, 7.004], [0.17, 10.37, 13.125], [4.516, 4.314, 12.186], [10.473, 7.84, 5.706], [5.292, 7.533, 5.971], [9.605, 1.288, 6.975], [10.063, 10.273, 6.594], [5.42, 0.314, 9.638], [0.107, 3.94, 6.256], [7.954, 8.522, 6.117], [10.096, 2.412, 5.867], [2.924, 6.235, 13.846], [0.345, 0.535, 17.022], [8.469, 9.369, 18.902], [1.906, 4.102, 20.919], [8.626, 0.601, 22.301], [7.1, 2.46, 17.262], [4.624, 7.607, 20.726], [3.379, 0.603, 22.311], [6.04, 2.353, 21.201], [5.562, 7.528, 16.983], [1.585, 2.155, 17.191], [7.003, 9.388, 17.358], [9.877, 4.105, 20.715], [7.068, 2.4, 15.178], [9.876, 0.604, 20.719], [4.675, 2.356, 22.677], [5.734, 9.372, 18.976], [4.625, 0.607, 20.723], [0.793, 5.853, 21.201], [0.483, 5.895, 18.982], [8.473, 5.834, 18.81], [0.564, 2.232, 19.022], [9.874, 7.604, 20.716], [1.905, 7.605, 20.921], [2.715, 0.275, 16.453], [9.923, 2.356, 22.675], [7.483, 9.354, 22.725], [7.483, 5.849, 22.73], [9.527, 0.615, 18.623], [6.04, 9.353, 21.203], [0.692, 3.942, 17.12], [8.536, 2.452, 18.764], [2.232, 2.354, 22.736], [9.549, 7.622, 18.604], [1.697, 9.313, 17.514], [8.09, 0.599, 17.13], [2.234, 9.354, 22.736], [0.487, 9.392, 19.124], [3.378, 7.603, 22.313], [7.155, 0.603, 20.909], [4.625, 4.111, 20.725], [1.905, 0.603, 20.923], [3.252, 2.388, 18.334], [0.792, 2.353, 21.204], [5.767, 2.314, 19.082], [7.022, 5.88, 17.343], [3.27, 5.624, 18.343], [9.924, 9.35, 22.675], [8.629, 7.6, 22.302], [9.7, 4.16, 18.547], [7.482, 2.351, 22.724], [4.397, 0.637, 18.615], [4.278, 7.545, 18.524], [0.791, 9.352, 21.204], [5.772, 7.681, 14.671], [7.155, 4.103, 20.911], [0.314, 7.83, 17.025], [2.875, 7.755, 17.07], [8.288, 4.203, 16.899], [7.152, 7.601, 20.917], [3.378, 4.103, 22.312], [9.924, 5.851, 22.672], [8.628, 4.101, 22.3], [6.827, 6.053, 15.177], [6.347, 9.45, 15.323], [4.675, 5.854, 22.687], [8.085, 7.668, 17.106], [2.232, 5.854, 22.732], [4.484, 4.092, 18.657], [4.146, 2.606, 15.464], [5.734, 5.912, 19.067], [4.677, 9.356, 22.682], [6.038, 5.851, 21.208], [7.716, 4.313, 14.247], [2.064, 10.108, 11.412], [3.496, 3.235, 12.972], [2.854, 4.941, 14.943], [1.801, 0.381, 14.38], [5.436, 0.996, 14.844], [5.77, 4.146, 17.181], [1.56, 5.988, 16.926], [5.585, 0.76, 17.037], [1.3, 6.601, 13.827]]}, "structure_after_r2SCAN": {"cell_angstrom": [10.5, 10.5, 28.0], "elements": "Si Si O O Si O Si O Si Si O O O O O O Si O O Si O O Si O O O O O Si O O O O Si O O Si Si O O Si O Si Si O O Si Si O O O O O O Si O O O O O O O Si O O Si O Si Si O O Si O O O Hf Hf O Hf Hf O Hf Hf O O O O O O Hf O O O O O O O O O Hf Hf O O O Hf Hf O O O Hf O O O O Hf O Hf O O Hf Hf O Hf Hf Hf Hf O O O O O Hf O Hf O O O O O Hf O O O Hf Gd O O O Dy Dy O Gd O O", "tags": "1010111100011110001000011011000000011001111000111010100111000110000100011122122211121221221112212221211211121222212111221211212111222211212111221111111111", "positions_angstrom": [[3.03, 3.538, 14.347], [3.743, 7.962, 6.304], [10.203, 5.452, 14.678], [6.683, 7.696, 8.199], [10.309, 5.125, 10.942], [1.398, 8.003, 9.54], [5.853, 8.408, 11.229], [2.686, 5.601, 9.35], [7.82, 4.75, 7.357], [2.595, 2.684, 7.633], [5.491, 1.182, 6.47], [1.099, 5.036, 11.977], [3.901, 7.631, 14.197], [4.258, 8.756, 11.442], [6.351, 9.631, 10.233], [7.615, 5.301, 8.875], [2.109, 6.927, 8.613], [10.08, 1.79, 8.469], [6.139, 6.943, 10.561], [6.416, 6.373, 9.083], [4.412, 10.348, 8.432], [3.906, 3.559, 7.952], [4.159, 0.345, 6.896], [6.505, 8.345, 12.683], [3.078, 9.679, 18.637], [9.396, 4.462, 7.193], [6.056, 4.297, 12.708], [4.481, 0.799, 10.879], [6.806, 7.455, 6.587], [1.114, 6.364, 7.481], [6.284, 1.548, 8.966], [2.072, 2.208, 9.069], [2.573, 7.153, 5.451], [4.028, 4.717, 9.073], [5.128, 5.672, 8.42], [10.439, 3.81, 10.023], [10.283, 8.028, 9.654], [6.64, 1.864, 7.401], [7.368, 5.939, 6.331], [3.856, 5.862, 12.306], [0.469, 10.352, 11.507], [3.616, 0.219, 13.293], [0.284, 5.752, 13.25], [9.496, 8.738, 6.659], [3.752, 9.564, 6.004], [1.523, 3.654, 6.96], [3.582, 10.214, 11.727], [0.52, 2.314, 9.652], [4.541, 4.11, 10.474], [0.493, 5.216, 5.264], [9.333, 5.39, 12.3], [6.892, 3.44, 7.124], [1.617, 2.739, 14.684], [9.544, 8.254, 8.22], [1.056, 6.641, 5.889], [9.99, 6.487, 10.12], [10.041, 9.238, 10.714], [0.249, 1.364, 10.917], [3.296, 7.754, 7.868], [2.926, 1.389, 6.742], [8.011, 1.134, 7.004], [0.233, 10.391, 13.084], [4.602, 4.405, 12.072], [10.473, 7.84, 5.706], [5.292, 7.533, 5.971], [9.605, 1.288, 6.975], [10.063, 10.273, 6.594], [5.417, 0.332, 9.624], [0.107, 3.94, 6.256], [7.954, 8.522, 6.117], [10.096, 2.412, 5.867], [3.033, 6.46, 13.553], [0.312, 0.807, 16.649], [8.331, 9.68, 18.579], [1.713, 4.406, 20.565], [8.433, 0.905, 21.947], [6.97, 2.736, 17.008], [4.432, 7.911, 20.371], [3.186, 0.907, 21.956], [5.847, 2.656, 20.846], [5.454, 7.817, 16.674], [1.488, 2.478, 16.99], [6.892, 9.726, 17.077], [9.684, 4.409, 20.36], [7.028, 2.647, 14.95], [9.683, 0.908, 20.364], [4.482, 2.66, 22.323], [5.565, 9.687, 18.63], [4.432, 0.911, 20.368], [0.6, 6.157, 20.846], [0.31, 6.22, 18.622], [8.322, 6.126, 18.496], [0.416, 2.474, 18.706], [9.681, 7.908, 20.361], [1.712, 7.909, 20.566], [2.756, 0.645, 16.492], [9.73, 2.66, 22.321], [7.29, 9.658, 22.37], [7.29, 6.153, 22.375], [9.42, 0.901, 18.27], [5.847, 9.657, 20.848], [0.588, 4.22, 16.88], [8.424, 2.748, 18.445], [2.04, 2.657, 22.382], [9.396, 7.922, 18.264], [1.59, 9.597, 17.294], [8.015, 0.904, 16.815], [2.041, 9.658, 22.381], [0.306, 9.702, 18.8], [3.185, 7.907, 21.958], [6.962, 0.907, 20.555], [4.432, 4.414, 20.371], [1.712, 0.907, 20.568], [3.115, 2.736, 18.12], [0.599, 2.657, 20.85], [5.612, 2.605, 18.732], [6.888, 6.168, 17.064], [3.14, 5.92, 17.927], [9.731, 9.653, 22.321], [8.436, 7.904, 21.947], [9.552, 4.477, 18.222], [7.289, 2.655, 22.37], [4.213, 0.9, 18.231], [4.117, 7.816, 18.175], [0.598, 9.656, 20.849], [5.82, 7.953, 14.512], [6.962, 4.407, 20.556], [0.172, 8.19, 16.715], [2.75, 8.095, 16.698], [8.192, 4.493, 16.575], [6.959, 7.905, 20.563], [3.185, 4.407, 21.957], [9.731, 6.154, 22.318], [8.435, 4.404, 21.946], [6.807, 6.294, 14.945], [6.323, 9.783, 15.046], [4.482, 6.158, 22.332], [7.937, 7.971, 16.803], [2.039, 6.158, 22.377], [4.345, 4.404, 18.315], [4.059, 2.823, 15.314], [5.565, 6.213, 18.739], [4.484, 9.66, 22.327], [5.845, 6.155, 20.854], [7.797, 4.553, 14.126], [2.059, 10.094, 11.227], [3.542, 3.354, 12.81], [2.82, 5.17, 14.636], [1.73, 0.602, 14.368], [5.422, 1.286, 14.548], [5.681, 4.444, 16.876], [1.352, 6.304, 16.469], [5.522, 1.039, 16.736], [1.449, 6.96, 13.466]]}, "notes_on_the_results": {"known_limit": "Where our DFT code holds a lanthanide's 4f shell in the core, it uses pslibrary's PAW files with an added f projector. That projector was set by agreement with VASP, so a repeat in VASP isn't wholly independent. "}, "run_times": ["melt and quench of 2 cells with the learned potential PET-MAD, 64 runs (154 atoms): 1,922 to 4,210 s each on 4 vCPUs (AMD EPYC, Intel Xeon).", "r²SCAN relaxation in VASP, 128 runs (154 atoms): 624 to 10,352 s each on 16 vCPUs (AMD EPYC, Intel Xeon).", "HSE06 single point in VASP, 4 runs (154 atoms): 999 to 1,909 s each on 16 vCPUs (AMD EPYC, Intel Xeon)."]}